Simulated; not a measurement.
{"formula": "Be2GeSiP4", "space_group": "I-4", "property": "point defect", "of": {"defect": "Al on Ge's site"}, "method": {"name": "r²SCAN supercell at one k-point, searched from several starting structures in PBEsol, corrected for its size, and set against HSE06's band edges", "program": "VASP 6.6.1, with our DFT code for the band edges and the permittivity, and pydefect 0.10.1 for the correction", "known_error": "Twenty-four acceptors' levels were 0.26 eV from measured ones on average, and mostly too deep; formation energies were 0.5 eV off for Schottky and Frenkel pairs, nearly all in halides, and a like calculation of neutral oxygen vacancies was 0.8 eV off."}, "notes": ["Charges from +1 to −1 were calculated, in a supercell of 48 atoms whose images lie 9.6 Å apart. There, at one mean-value k-point, away from Γ, VASP relaxed eight defect structures with PBEsol, and then, with r²SCAN, the best at each charge that the defect held. A relaxation stops, often at its first step in the second functional, once it is predicted to gain under 4 meV more in the first or 8 meV in the second, and that gain is counted. One that runs out of steps may have up to 50 meV left. The size correction (after Kumagai and Oba) uses a static permittivity of 10.2 to 10.6 by axis.", "Only the nearest neighbours are listed, so longer bonds may be left out."], "values": {"host_band_gap_eV": 1.58, "stable_charges": [0, -1], "transition_levels": [{"charges": "0/-1", "above_valence_band_eV": 0.06, "below_conduction_band_eV": 1.52, "kind": "shallow acceptor"}], "formation_energy_with_fermi_level_at_valence_band_top_eV": {"0": 1.05, "-1": 1.11}, "formation_energy_with_fermi_level_in_mid_gap_eV": 0.32, "growth_for_these_energies": {"favours_the_defect": "most", "chemical_potentials_from_elements_at_0_K_eV": {"Al": -1.0, "Ge": -0.16}, "in_equilibrium_with": ["solid BeGeP₂ from the Materials Project", "solid AlP from the Materials Project", "solid Be₃P₂ (structure by analogy)", "solid BeP₂ from the Materials Project"]}}, "structure": {"cell": {"a": 5.152, "c": 10.293}, "sites": [["Be", "2a", 0, 0, 0], ["Be", "2c", 0, 0.5, 0.25], ["Ge", "2b", 0, 0, 0.5], ["Si", "2d", 0, 0.5, 0.75], ["P", "8g", 0.2306, 0.2437, 0.1274]], "relaxed_in": "r²SCAN", "starting_structure": "a calculated one from the Open Quantum Materials Database"}, "ground_state": {"method": "r²SCAN", "program": "our DFT code", "energy_above_hull_meV_per_atom": 0, "magnetic_order": "none"}, "notes_on_the_results": {"notes": ["Aligned by the mean electrostatic potential, HSE06's valence-band top lies 0.31 eV below r²SCAN's, and its conduction-band bottom 0.16 eV above r²SCAN's, whose gap is 1.11 eV with the supercell's settings. Unless it is said below, a deep level stays put while those edges move, so its depth changes by that edge's shift.", "The level (0/−1) is shallow: no deeper state of its hole was found by a search that began in PBEsol, and a hydrogen-like model with a calculated band mass of 0.48 free-electron masses binds it by roughly 0.062 eV.", "At a charge of −1, it has 4 P at 2.33 Å, where Ge had 4 P at 2.32 Å.", "With the Fermi level less than 0.47 eV below the conduction-band bottom its energy is below zero, so it would form until it had pushed the Fermi level back.", "The remaining notes are on the crystal's structure and ground state.", "At its size, the gap in r²SCAN is typically 20 to 40% too narrow, by our tests, and can be under half the real one."]}, "run_times": {"this_property": ["Our DFT code, r²SCAN single point (8 atoms, 75 k-points): 7 s on 4 vCPUs (AMD EPYC).", "Our DFT code, HSE06 single point with band energies (8 atoms, 128 k-points, bands at 2 k-points): 36 s on 16 vCPUs (AMD EPYC).", "Our DFT code, r²SCAN single point with band energies (8 atoms, 128 k-points, bands at 4 k-points): 7 s on 4 vCPUs (AMD EPYC).", "Our DFT code, r²SCAN DFPT Γ-point phonons, permittivity and Born charges with their ground state (8 atoms, 128 k-points, 432-point k-mesh for the density and further k-points of its own for the field's response): 24 s on 16 vCPUs (AMD EPYC).", "pydefect, finite-size charge corrections, 7 runs: 2 to 3 s each on 4 vCPUs (AMD EPYC), summing to 15 s.", "Its runs, timed or not, include those on the perfect crystal, and any on an element, but not those behind its hull of competing phases."]}}